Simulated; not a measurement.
{"formula": "FeAsP", "space_group": "P2/m", "property": "Bader charges", "method": {"name": "r²SCAN, with Bader's analysis of the density", "program": "our DFT code", "known_error": "In our tests on over 100 crystals, our DFT code's and VASP's mean charges of an element differed by 0.01 e in the median, and by about 0.3 e at most, in perchlorates, where our DFT code's match a calculation with all the electrons."}, "notes": ["A Bader charge is not an oxidation state: in a salt it's usually smaller, and in an alloy it also counts how the atoms share the space.", "Our own script averages the atoms' charges, and gives any maximum of the density on a bond between two like atoms of a non-metal or metalloid to those atoms.", "The remaining notes are on the crystal's structure and ground state.", "r²SCAN puts the magnetic metals Cr, Fe and Co too low in energy beside many of their compounds, so one that has been made can seem unstable, most of all where that element is among its competing phases."], "caution": "The crystal's structure or ground state is in some doubt; see the notes after the results.", "structure": {"cell": {"a": 5.091, "b": 2.802, "c": 5.808, "beta": 91.38}, "sites": [["Fe", "1a", 0, 0, 0], ["Fe", "1h", 0.5, 0.5, 0.5], ["As", "2m", 0.1786, 0, 0.6386], ["P", "2n", 0.3274, 0.5, 0.1301]], "relaxed_in": "r²SCAN", "starting_structure": "a calculated one from the Open Quantum Materials Database"}, "values": {"mean_charges_e": {"Fe": 0.34, "As": -0.09, "P": -0.25}, "mean_basin_volumes_Å3": {"Fe": 10.1, "As": 15.9, "P": 15.4}}, "ground_state": {"method": "r²SCAN", "program": "our DFT code", "energy_above_hull_meV_per_atom": 62, "magnetic_order": "none"}, "notes_on_the_results": {"notes": ["The remaining notes are on the crystal's structure and ground state.", "Another structure of this formula, one from Alexandria in space group Pmn2_1, lies 31 meV per atom below the crystal.", "In r²SCAN, a gap as narrow as this crystal's is often half the real one, or less."]}, "run_times": {"this_property": ["Our DFT code, r²SCAN single point with Bader charges (6 atoms, 448 k-points): 72 s on 4 vCPUs (Intel Xeon)."]}}